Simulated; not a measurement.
{"material": "amorphous Co₄₅Fe₂₉P₁₇B₉", "nominal_atomic_percent": {"B": 9.0, "Co": 45.0, "Fe": 29.0, "P": 17.0}, "how_its_cells_were_made": "The learned potential PET-OMat-S 1.0 cooled 4 melts of about 100 atoms (starting temperature 2400 to 2700 K) at 65 to 74 K/ps, with its pressure corrected to DFT's, to 45% of their starting temperature, and then to 300 K in a few ps. VASP, in r²SCAN at one k-point, with collinear spin from a ferromagnetic start, then relaxed each glass's atoms and volume at 0 K. So fast a quench leaves more disorder than a real glass has, and the composition may really crystallise or unmix.", "cell": "Number 4 of 4. One cell's values scatter about the glass's.", "atoms_in_the_cell": {"B": 9, "Co": 46, "Fe": 29, "P": 17}, "structure": {"method": "A learned potential's quench, relaxed in r²SCAN by VASP.", "cubic_cell_side_angstrom": 10.272, "positions_angstrom": {"B": [[5.68, 6.93, 6.8], [9.33, 7.06, 5.05], [5.01, 3.71, 5.17], [9.66, 9.34, 2.52], [3.3, 6.26, 0.74], [3.17, 2.63, 2.12], [6.68, 8.83, 3.99], [0.3, 7.25, 7.6], [2.41, 9.34, 9.89]], "Co": [[0.88, 1.59, 1.8], [3.93, 4.4, 1.21], [0.99, 8.96, 1.07], [3.82, 6.39, 2.81], [2.63, 7.89, 4.55], [6.74, 0.47, 7.99], [9.74, 4.84, 1.15], [0.92, 6.48, 5.66], [9.31, 10.11, 0.59], [0.31, 6.89, 9.75], [7.63, 9.4, 2.26], [8.7, 7.53, 8.22], [6.83, 3.01, 4.89], [6.44, 9.33, 5.98], [7.51, 8.05, 0.18], [9.87, 5.42, 3.59], [5.12, 10.24, 1.96], [6.65, 0.59, 4.04], [1.75, 5.02, 10.25], [7.63, 7.3, 6.17], [6.86, 0.4, 0.17], [7.91, 7.19, 3.59], [5.46, 4.01, 9.28], [2.55, 2.64, 0.26], [7.88, 5.19, 4.84], [0.83, 1.11, 6.98], [6.09, 8.27, 8.28], [7.74, 3.6, 2.62], [9.8, 4.61, 8.89], [0.29, 7.78, 3.62], [6.02, 5.03, 6.29], [0.29, 9.12, 8.7], [4.3, 6.06, 8.0], [0.66, 8.86, 6.1], [7.47, 5.87, 1.75], [2.5, 7.35, 9.31], [5.73, 2.64, 7.21], [4.27, 8.22, 6.46], [1.65, 4.07, 2.32], [4.34, 10.15, 9.54], [5.26, 2.65, 2.85], [5.61, 7.15, 4.7], [1.54, 3.08, 8.32], [1.28, 0.8, 9.59], [8.67, 9.2, 4.56], [4.7, 9.41, 4.35]], "Fe": [[9.27, 1.55, 8.8], [3.7, 3.84, 6.84], [1.13, 2.1, 4.21], [5.73, 5.03, 3.58], [9.33, 5.57, 6.7], [4.78, 1.55, 5.39], [9.34, 7.43, 1.64], [7.79, 3.73, 7.31], [8.79, 2.2, 0.87], [8.88, 9.99, 6.87], [5.82, 7.68, 2.36], [2.49, 9.58, 7.88], [1.69, 5.48, 7.82], [4.82, 1.99, 0.47], [9.24, 3.18, 5.01], [1.17, 9.95, 3.41], [7.73, 4.12, 10.05], [3.39, 1.6, 7.97], [3.57, 8.25, 0.95], [1.48, 6.61, 1.74], [3.34, 1.12, 3.48], [5.27, 6.36, 0.12], [1.36, 4.1, 5.72], [2.81, 0.44, 1.23], [6.93, 5.89, 8.33], [3.31, 3.72, 4.02], [9.13, 1.04, 3.13], [2.71, 10.13, 5.56], [3.76, 5.81, 5.47]], "P": [[5.55, 8.73, 0.27], [2.36, 7.51, 6.98], [7.31, 1.23, 6.04], [9.92, 3.27, 2.82], [4.74, 10.1, 7.34], [3.18, 9.06, 2.86], [7.0, 1.42, 2.1], [6.03, 4.3, 1.29], [10.16, 0.44, 5.13], [8.23, 9.51, 8.98], [3.36, 4.17, 9.09], [8.53, 6.19, 10.03], [6.84, 2.25, 9.19], [1.94, 5.71, 3.89], [2.6, 2.16, 5.85], [10.01, 3.2, 7.16], [0.41, 3.04, 0.01]]}}, "density": {"method": "The volume that VASP's r²SCAN gave after the learned potential's quench.", "known_error": "Against 31 measured amorphous metals it was 3% high on average, and its root-mean-square error in a change was 9%.", "g_per_cm3": 7.59}}